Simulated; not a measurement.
{"formula": "Tl2CdSnTe4", "space_group": "I-42m", "property": "refractive index and optical absorption", "method": {"name": "r²SCAN+rVV10 by independent particles, moved to HSE06's gap, without excitons, local fields, phonons or spin–orbit coupling", "program": "dft", "known_error": "In our tests on 54 crystals with direct gaps over 1.2 eV, it missed the refractive index measured below the gap by 3% on average, while Abbe numbers were about a quarter too high, and absorption near the edge was often only half the measured."}, "notes": ["If p, d or f levels of Tl and Te form a band edge, spin–orbit coupling mixes them, which can brighten a weak or forbidden transition, though not one that parity forbids, and can shrink the spread between polarisations.", "Coordinates of k are in the reciprocal axes of the conventional cell.", "The remaining notes are on the crystal's structure and ground state.", "Without spin–orbit coupling, a narrow gap in r²SCAN+rVV10 of a compound of Sb, Te, Hg or Tl can be too wide as well as too narrow."], "caution": "Some of these results are doubtful; see the notes after them.", "structure": {"cell": {"a": 8.507, "c": 7.221}, "sites": [["Tl", "4c", 0, 0.5, 0], ["Cd", "2a", 0, 0, 0], ["Sn", "2b", 0, 0, 0.5], ["Te", "8i", 0.1807, 0.1807, 0.2595]], "relaxed_in": "r²SCAN+rVV10", "starting_structure": "a measured one from the Crystallography Open Database"}, "values": {"refractive_index_at_long_wavelengths": 3.42, "electronic_permittivity": 11.7, "refractive_index_at_589_nm": 4.32, "refractive_index_at_589_nm_by_polarisation": {"across c": 3.96, "along c": 4.97}, "birefringence_at_long_wavelengths": 0.162, "birefringence_at_589_nm": 1.011, "abbe_number": null, "onset_of_direct_absorption_at_1_per_μm_eV": 1.4, "onset_above_band_gap_eV": 0.64, "onset_of_direct_absorption_at_10_per_μm_eV": 1.9, "direct_absorption_at_589_nm_per_μm": 17, "efficiency_of_an_ideal_solar_cell_0.5_μm_thick_by_direct_absorption_percent": 14.1}, "ground_state": {"method": "r²SCAN+rVV10", "program": "dft", "energy_above_hull_meV_per_atom": 0, "magnetic_order": "none"}, "notes_on_the_results": {"notes": ["Every transition is moved up by 0.19 eV, which makes the least direct gap 0.92 eV, as in HSE06. The band gap in HSE06 is 0.76 eV, and without phonons nothing is absorbed between the two.", "The transition across r²SCAN+rVV10's least direct gap, at a point near k = (0, 0, 0.82), is forbidden or nearly so: its Kane energy 2|p|²/m is under 0.01 eV. The first transition at that point whose mean Kane energy is 1 eV or more lies 0.74 eV higher.", "Direct absorption that is under 1 per μm, but can still matter in a thick piece, begins at the least direct gap of 0.92 eV.", "Some polarisation reaches 1 per μm at 1.37 eV, and at 1.69 eV all of them do, a spread of 0.33 eV. By axis, it is first reached at 1.37 eV across c and 1.69 eV along c.", "Up to 8 eV, the mean ε₂, smoothed, has a peak of 18 at 4.1 eV.", "Light of 589 nm lies above the direct gap, so the index there is the real part of a complex one, which we haven't tested and which can change fast with the wavelength. The mean index doesn't rise from 656 nm to 486, where it is 4.25 and 4.13, so it has no Abbe number.", "Sunlight (AM1.5G) offers 56.8 mA/cm² above the band gap of 0.76 eV, of which a film 500 nm thick on a mirror, with no reflection at its front, absorbs 32.6 by direct transitions. With only the radiative loss of a perfect absorber with that gap, a film's efficiency would be 14.1%.", "Spin–orbit coupling, which is left out, narrows the least direct gap by 0.16 eV, and may move the onsets by as much.", "The onsets share the error of HSE06's gap. In our tests on 27 semiconductors to which it gave under 1 eV, HSE06 missed the measured gap by 0.2 eV on average."]}, "run_times": {"this_property": ["HSE06 single point with band energies (8 atoms, 4×4×4 k-mesh, bands at 5 k-points): 63 s on 16 vCPUs (AMD EPYC).", "r²SCAN+rVV10 single point with independent-particle optics, 2 runs (8 atoms, 5×5×5 k-mesh): 30 s (1 k-point for the optics, 14 empty bands) and 2.8 min (46 empty bands) on 4 vCPUs (AMD EPYC).", "Together these used 30 vCPU-minutes."]}}